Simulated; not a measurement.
{"material": "amorphous SiO₂/largely crystalline HfO₂ with an oxide layer of 75% Ta and 25% Zr", "family": "dipole layers between amorphous silica and largely crystalline hafnia", "design": {"dopant": "Zr", "codopant": "Ta", "share": 75}, "added_cations_1e14_per_cm2": {"Ta": 5.44, "Zr": 1.81}, "method": "Learned potentials made this structure. NEP89 quenched the two films, and PET-MAD relaxed them, and then, with every mass set to 25 u, melted the middle of the stack at 5000 K, held it at 3200 K for 4.5 ps, cooled it to 1400 K in 9 ps and then to 100 K, and relaxed it. r²SCAN at 500 eV (PAW, Γ point, dipole correction) then relaxed it for up to 12 steps, towards 0.12 eV/Å. Atoms tagged 0 stayed where the potentials put them, and those tagged 2 moved as one body. The undoped stacks' and crystalline oxides' values were calculated beforehand in the DFT code, with the same PAW files. A threshold shift is the vacuum step of a blank, which is the same stack with a layer of HfO₂, less this stack's.", "check_against_measurements": "This method missed its check: for six elements, differences between mean shifts were 0.32 V off, where 0.25 was allowed and predicting no change gives 0.44. That supports a large change's direction, and not its size. The other quantities are unchecked. No measured shift was compared for Zr.", "limits": "There is no silicon channel, gate metal or fixed charge, and the layer was put at the interface by hand. The potentials have no explicit long-range electrostatics. PET-MAD's energies favour large dipoles more than r²SCAN's do, so it probably exaggerates differences between layers. The slab's free faces can set its gap. The melt's height is fixed by an assumed volume for each oxide, which the added thickness mostly repeats.", "note": "This is one small glass. Its step scatters from glass to glass by 0.6 to 1.2 V, depending on the layer, so only the mean of many is a prediction. A state's shares are as the DFT code divides it among the atoms, and another division would give other shares.", "zero_of_the_shifts": "The blank only adds HfO₂ to HfO₂, which should shift nothing, yet its vacuum step lies 0.26 ± 0.05 V from that of the stack with no layer, for an unknown cause. So the zero of these shifts is unsure by about that much, and those from the blank were mostly more negative than the measured ones. This layer's mean shift is negative from the blank and positive from the stack with no layer, so the calculation doesn't show which way it moves a threshold.", "threshold_shift_of_all_cells_V": {"mean": -0.092, "standard_error": 0.071, "cells": 126, "mean_from_the_stack_with_no_layer": 0.18}, "r2SCAN": {"vacuum_step_hafnia_less_silica_eV": -1.909, "slab_gap_eV": 4.093, "highest_filled_state_shares": {"O": 0.96, "Si": 0.01, "Hf": 0.01, "Ta": 0.01, "Zr": 0.01}, "lowest_empty_state_shares": {"O": 0.38, "Si": 0.0, "Hf": 0.38, "Ta": 0.23, "Zr": 0.01}, "threshold_shift_V": 0.248, "largest_force_left_eV_per_angstrom": 0.113, "dopants": {"Ta": {"effective_coordination_number": 4.66, "oxygen_bond_angstrom": 1.901, "share_of_its_oxygens_on_Si": 0.04, "share_of_its_oxygens_on_Hf": 0.68}, "Zr": {"effective_coordination_number": 4.33, "oxygen_bond_angstrom": 1.99, "share_of_its_oxygens_on_Si": 0.44, "share_of_its_oxygens_on_Hf": 0.22}}, "Si_O_Si_bridges": 45, "oxygens_on_one_Si": 6, "O_O_bonds": 0}, "structure_from_the_learned_potentials": {"cell_angstrom": [10.5, 10.5, 30.0], "elements": "O O O O O O Si O O O O Si O Si O O O O O O Si Si O O O Si O O Si Si O O Si O O O Si Si O O O Si O Si O Si O O O O O Si Si Si O O Si Si O Si O Si O Si O O O Si O O O Si O Hf Hf O O Hf O Hf Hf O O Hf O O Hf O O O O O Hf Hf Hf O O O O O O Hf O Hf O O O Hf O Hf O Hf Hf Hf O O Hf O O O O O O Hf O O O O O O O O Hf O O O Hf Hf O O Hf Hf O O Ta O O O O O O O Ta Ta O Zr O Zr O O O O Ta O O Ta O O O Ta O", "tags": "011100101001001010101011100101000010110010110100011001110010010011011101122211221122222221111111222122221222111221111121211112221121122121222111111111111111111111111111111", "positions_angstrom": [[5.513, 0.102, 5.686], [9.897, 0.945, 10.21], [10.312, 6.238, 12.258], [6.261, 7.645, 10.653], [1.048, 9.253, 6.449], [4.401, 6.578, 8.574], [4.321, 3.553, 9.833], [0.268, 1.223, 5.645], [5.58, 1.35, 13.066], [9.171, 1.807, 7.631], [7.974, 6.078, 5.517], [4.272, 1.988, 12.392], [6.774, 4.021, 6.495], [9.333, 6.546, 8.258], [2.23, 5.875, 16.443], [2.059, 8.61, 8.763], [0.542, 8.283, 18.319], [5.366, 3.629, 8.577], [9.416, 6.6, 9.84], [2.837, 3.448, 9.136], [5.076, 7.745, 9.53], [8.251, 4.642, 6.295], [4.374, 4.823, 10.896], [7.155, 6.173, 15.462], [3.895, 3.414, 13.063], [6.03, 10.327, 8.7], [4.247, 4.987, 6.532], [6.626, 10.28, 10.245], [10.263, 1.562, 8.783], [2.373, 8.724, 10.304], [8.074, 7.434, 7.704], [4.642, 2.486, 6.278], [9.298, 1.867, 6.011], [9.106, 3.44, 5.573], [0.373, 0.775, 12.675], [2.879, 0.58, 6.185], [5.931, 10.472, 13.874], [1.344, 6.147, 11.618], [4.71, 0.629, 8.159], [7.489, 8.835, 5.59], [3.031, 1.039, 12.778], [4.408, 0.924, 6.569], [1.528, 7.632, 11.1], [1.82, 0.031, 12.461], [7.22, 0.104, 7.646], [3.993, 4.939, 12.505], [5.75, 8.758, 8.463], [9.016, 5.047, 7.684], [2.831, 7.26, 6.629], [0.221, 3.132, 8.984], [1.968, 10.156, 10.889], [1.318, 0.357, 6.565], [1.547, 7.996, 7.356], [1.43, 3.615, 9.901], [2.524, 5.679, 12.617], [1.303, 2.649, 11.21], [7.268, 7.373, 6.27], [4.265, 6.544, 6.952], [6.574, 9.462, 12.758], [5.257, 3.793, 6.964], [1.049, 0.831, 8.102], [6.984, 9.002, 11.271], [5.643, 7.14, 6.31], [7.098, 10.354, 6.034], [4.537, 2.244, 10.793], [3.943, 8.434, 10.462], [0.276, 7.023, 7.638], [10.422, 1.799, 11.513], [7.925, 5.899, 11.964], [1.277, 5.15, 10.353], [8.124, 0.929, 5.373], [8.986, 6.908, 11.357], [9.01, 4.71, 20.95], [0.376, 1.886, 24.197], [0.377, 7.141, 24.195], [5.629, 3.039, 24.618], [6.896, 0.352, 15.129], [8.779, 3.577, 19.156], [9.13, 8.29, 24.619], [9.128, 9.726, 23.091], [0.29, 1.364, 20.523], [3.408, 0.511, 18.567], [2.122, 8.288, 24.621], [7.376, 7.142, 24.2], [7.376, 0.636, 22.61], [3.876, 0.636, 22.608], [2.127, 4.475, 23.098], [5.627, 8.29, 24.627], [9.127, 5.848, 24.568], [5.179, 4.516, 20.915], [9.475, 3.556, 17.292], [1.886, 9.898, 21.001], [6.636, 1.488, 16.735], [10.433, 9.862, 16.991], [6.981, 1.042, 20.234], [9.414, 9.911, 20.988], [7.38, 3.363, 22.803], [3.877, 5.888, 22.613], [0.38, 5.879, 22.615], [8.549, 8.475, 11.42], [0.378, 3.353, 22.806], [3.876, 7.139, 24.199], [5.624, 0.598, 24.565], [2.126, 9.724, 23.09], [4.584, 9.818, 14.466], [0.377, 8.603, 22.797], [2.13, 5.846, 24.569], [5.628, 4.479, 23.094], [3.626, 8.025, 16.415], [3.723, 0.124, 20.466], [7.774, 7.975, 19.131], [5.626, 9.727, 23.096], [9.13, 4.477, 23.097], [7.763, 6.433, 20.486], [5.734, 9.94, 20.924], [1.778, 7.15, 20.691], [0.517, 5.414, 20.462], [2.459, 1.912, 20.71], [2.125, 3.035, 24.626], [7.878, 5.434, 18.722], [3.877, 3.362, 22.809], [1.719, 2.9, 16.439], [2.397, 4.624, 20.973], [3.771, 6.719, 20.642], [0.923, 8.436, 15.876], [9.126, 0.596, 24.563], [3.878, 8.61, 22.81], [0.376, 0.629, 22.612], [5.828, 7.152, 20.614], [5.112, 1.86, 20.475], [7.376, 5.889, 22.616], [9.666, 7.099, 20.662], [7.911, 7.059, 17.19], [9.127, 3.038, 24.623], [5.625, 5.848, 24.568], [4.686, 1.631, 16.353], [7.377, 1.892, 24.193], [0.349, 8.683, 20.272], [7.376, 8.61, 22.809], [2.125, 0.594, 24.562], [3.876, 1.888, 24.194], [5.877, 8.641, 19.126], [3.908, 8.603, 19.736], [8.784, 1.941, 20.532], [0.708, 6.796, 17.009], [6.507, 0.001, 18.489], [7.222, 2.377, 18.62], [3.729, 5.891, 18.857], [10.125, 3.834, 14.432], [0.264, 3.274, 19.761], [4.699, 4.875, 16.144], [9.602, 6.241, 16.355], [3.093, 1.741, 17.221], [4.036, 6.323, 17.073], [0.511, 5.704, 18.566], [8.884, 4.397, 12.914], [1.905, 9.266, 13.422], [2.816, 9.334, 15.188], [8.756, 8.839, 16.826], [5.052, 5.616, 13.499], [5.802, 7.291, 17.56], [6.805, 3.27, 15.991], [10.424, 2.818, 15.949], [2.031, 0.31, 16.329], [3.552, 3.198, 18.483], [6.185, 4.75, 14.888], [9.26, 2.84, 11.83], [9.782, 1.07, 16.015], [0.252, 0.295, 18.847], [3.796, 3.324, 20.318], [7.164, 3.86, 13.529]]}, "structure_after_r2SCAN": {"cell_angstrom": [10.5, 10.5, 30.0], "elements": "O O O O O O Si O O O O Si O Si O O O O O O Si Si O O O Si O O Si Si O O Si O O O Si Si O O O Si O Si O Si O O O O O Si Si Si O O Si Si O Si O Si O Si O O O Si O O O Si O Hf Hf O O Hf O Hf Hf O O Hf O O Hf O O O O O Hf Hf Hf O O O O O O Hf O Hf O O O Hf O Hf O Hf Hf Hf O O Hf O O O O O O Hf O O O O O O O O Hf O O O Hf Hf O O Hf Hf O O Ta O O O O O O O Ta Ta O Zr O Zr O O O O Ta O O Ta O O O Ta O", "tags": "011100101001001010101011100101000010110010110100011001110010010011011101122211221122222221111111222122221222111221111121211112221121122121222111111111111111111111111111111", "positions_angstrom": [[5.513, 0.102, 5.686], [9.862, 0.974, 10.21], [10.261, 6.247, 12.252], [6.222, 7.636, 10.664], [1.048, 9.253, 6.449], [4.401, 6.578, 8.574], [4.318, 3.528, 9.836], [0.268, 1.223, 5.645], [5.48, 1.262, 13.083], [9.171, 1.807, 7.631], [7.974, 6.078, 5.517], [4.204, 1.934, 12.386], [6.774, 4.021, 6.495], [9.333, 6.546, 8.258], [1.951, 5.852, 16.561], [2.059, 8.61, 8.763], [0.315, 8.327, 18.418], [5.366, 3.629, 8.577], [9.377, 6.627, 9.843], [2.837, 3.448, 9.136], [5.057, 7.756, 9.528], [8.251, 4.642, 6.295], [4.351, 4.782, 10.917], [6.928, 6.13, 15.573], [3.867, 3.364, 13.079], [6.03, 10.327, 8.7], [4.247, 4.987, 6.532], [6.592, 10.269, 10.266], [10.263, 1.562, 8.783], [2.351, 8.714, 10.309], [8.074, 7.434, 7.704], [4.642, 2.486, 6.278], [9.298, 1.867, 6.011], [9.106, 3.44, 5.573], [0.294, 0.807, 12.672], [2.879, 0.58, 6.185], [5.775, 10.387, 13.916], [1.283, 6.119, 11.602], [4.71, 0.629, 8.159], [7.489, 8.835, 5.59], [2.939, 1.017, 12.766], [4.408, 0.924, 6.569], [1.544, 7.6, 11.111], [1.714, 0.022, 12.463], [7.22, 0.104, 7.646], [3.917, 4.887, 12.509], [5.75, 8.758, 8.463], [9.016, 5.047, 7.684], [2.831, 7.26, 6.629], [0.223, 3.13, 8.958], [1.883, 10.124, 10.901], [1.318, 0.357, 6.565], [1.547, 7.996, 7.356], [1.417, 3.618, 9.885], [2.427, 5.576, 12.605], [1.259, 2.672, 11.208], [7.268, 7.373, 6.27], [4.265, 6.544, 6.952], [6.463, 9.396, 12.803], [5.257, 3.793, 6.964], [1.049, 0.831, 8.102], [6.922, 8.992, 11.306], [5.643, 7.14, 6.31], [7.098, 10.354, 6.034], [4.5, 2.21, 10.795], [3.929, 8.468, 10.456], [0.276, 7.023, 7.638], [10.368, 1.84, 11.512], [7.862, 5.895, 11.95], [1.224, 5.153, 10.315], [8.124, 0.929, 5.373], [8.935, 6.91, 11.361], [8.662, 4.708, 21.048], [0.038, 1.896, 24.294], [0.039, 7.151, 24.292], [5.291, 3.05, 24.715], [6.679, 0.287, 15.213], [8.455, 3.569, 19.243], [8.793, 8.301, 24.717], [8.79, 9.736, 23.188], [-0.031, 1.361, 20.609], [3.092, 0.495, 18.656], [1.784, 8.299, 24.718], [7.038, 7.153, 24.297], [7.038, 0.647, 22.707], [3.538, 0.647, 22.705], [1.789, 4.486, 23.195], [5.289, 8.301, 24.724], [8.789, 5.859, 24.665], [4.849, 4.522, 21.02], [9.171, 3.553, 17.386], [1.555, 9.915, 21.099], [6.375, 1.425, 16.805], [10.186, 9.876, 17.064], [6.661, 1.032, 20.302], [9.112, 9.914, 21.075], [7.042, 3.373, 22.9], [3.539, 5.898, 22.71], [0.042, 5.89, 22.712], [8.492, 8.475, 11.466], [0.04, 3.364, 22.903], [3.538, 7.149, 24.296], [5.286, 0.609, 24.662], [1.788, 9.734, 23.187], [4.41, 9.739, 14.487], [0.039, 8.614, 22.894], [1.792, 5.857, 24.666], [5.29, 4.49, 23.191], [3.371, 7.977, 16.459], [3.394, 0.117, 20.554], [7.454, 7.981, 19.231], [5.288, 9.738, 23.193], [8.793, 4.488, 23.194], [7.443, 6.437, 20.58], [5.411, 9.939, 21.008], [1.462, 7.147, 20.811], [0.19, 5.399, 20.56], [2.144, 1.916, 20.789], [1.787, 3.046, 24.723], [7.588, 5.442, 18.81], [3.539, 3.372, 22.906], [1.429, 2.896, 16.591], [2.076, 4.624, 21.065], [3.452, 6.706, 20.723], [0.688, 8.446, 15.957], [8.788, 0.606, 24.661], [3.54, 8.621, 22.908], [0.038, 0.64, 22.709], [5.502, 7.147, 20.701], [4.792, 1.857, 20.56], [7.038, 5.9, 22.713], [9.343, 7.098, 20.758], [7.639, 7.06, 17.297], [8.789, 3.049, 24.72], [5.287, 5.859, 24.665], [4.43, 1.562, 16.442], [7.039, 1.903, 24.29], [0.044, 8.66, 20.377], [7.038, 8.621, 22.906], [1.788, 0.604, 24.659], [3.538, 1.899, 24.291], [5.551, 8.623, 19.209], [3.578, 8.595, 19.825], [8.457, 1.931, 20.622], [0.454, 6.826, 17.112], [6.196, -0.026, 18.559], [6.912, 2.357, 18.694], [3.449, 5.878, 18.933], [9.925, 3.854, 14.519], [-0.07, 3.291, 19.875], [4.45, 4.856, 16.166], [9.344, 6.256, 16.487], [2.828, 1.72, 17.298], [3.775, 6.276, 17.134], [0.225, 5.755, 18.686], [8.74, 4.396, 12.949], [1.746, 9.268, 13.446], [2.616, 9.318, 15.23], [8.512, 8.847, 16.946], [4.919, 5.605, 13.535], [5.518, 7.28, 17.635], [6.546, 3.202, 16.038], [10.155, 2.837, 16.049], [1.813, 0.306, 16.353], [3.303, 3.18, 18.561], [5.989, 4.713, 14.952], [9.202, 2.875, 11.839], [9.541, 1.081, 16.08], [-0.056, 0.354, 18.905], [3.48, 3.32, 20.4], [7.035, 3.865, 13.597]]}, "run_times": ["melt and quench of 2 cells with the learned potential PET-MAD, 64 runs (171 atoms): 2,105 to 7,622 s each on 4 vCPUs (AMD EPYC, Intel Xeon).", "r²SCAN relaxation, 127 runs (171 atoms): 131 to 678 s each on 16 vCPUs (AMD EPYC, Intel Xeon).", "HSE06 single point, 4 runs (171 atoms): 549 to 724 s each on 16 vCPUs (AMD EPYC)."]}